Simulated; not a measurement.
{"formula": "Mg6PtAg5", "space_group": "Cmmm", "property": "Bader charges", "method": {"name": "r²SCAN, with Bader's analysis of the density", "program": "our DFT code", "known_error": "In our tests on over 100 crystals, our DFT code's and VASP's mean charges of an element differed by 0.01 e in the median, and by about 0.3 e at most, in perchlorates, where our DFT code's match a calculation with all the electrons."}, "notes": ["Sites are numbered by element in the order of the structure's list, and are given only where an element's atoms differ by 0.05 e or more.", "A Bader charge is not an oxidation state: in a salt it's usually smaller, and in an alloy it also counts how the atoms share the space.", "Our own script averages the atoms' charges, and gives any maximum of the density on a bond between two like atoms of a non-metal or metalloid to those atoms.", "Electrons between the atoms, as in an electride, count as an atom's unless the density has a maximum there.", "The values leave out spin–orbit coupling."], "structure": {"cell": {"a": 4.618, "b": 13.899, "c": 6.565}, "sites": [["Mg", "4k", 0, 0, 0.2373], ["Mg", "8n", 0, 0.3393, 0.2446], ["Pt", "2b", 0.5, 0, 0], ["Ag", "2c", 0.5, 0, 0.5], ["Ag", "4i", 0, 0.171, 0], ["Ag", "4j", 0, 0.1691, 0.5]], "relaxed_in": "r²SCAN", "starting_structure": "a calculated one from the Alexandria database"}, "values": {"mean_charges_e": {"Mg": 1.57, "Pt": -2.53, "Ag": -1.38}, "charges_of_unlike_sites_e": {"Ag1": -1.35, "Ag2": -1.33, "Ag3": -1.44}, "mean_basin_volumes_Å3": {"Mg": 6.0, "Pt": 33.8, "Ag": 28.1}}, "ground_state": {"method": "r²SCAN", "program": "our DFT code", "energy_above_hull_meV_per_atom": 3, "magnetic_order": "none"}, "run_times": {"this_property": ["Our DFT code, r²SCAN single point with Bader charges (12 atoms, 432 k-points): 13 s on 16 vCPUs (AMD EPYC)."]}}